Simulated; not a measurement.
{"formula": "SiSF2", "space_group": "Pnna", "property": "band gap under pressure", "method": {"name": "r²SCAN+rVV10, from cells of slightly less and more volume with the shape and atoms relaxed, at 0 K", "program": "dft", "known_error": "In our tests of r²SCAN on nine mostly stiff crystals without moments, the gap's dE/d ln V was on average 1.0 eV from the measured one and its dE/dP 7 meV per GPa, though a soft crystal's error per GPa can be many times that."}, "notes": ["Its molecules, chains or layers are only weakly bound to one another, so the modulus, and any slope per GPa, is rough.", "The remaining notes are on the crystal's structure and ground state.", "The gap of a halide in r²SCAN+rVV10 is typically 25 to 35% too narrow, by our tests."], "caution": "Some of these results are doubtful; see the notes after them.", "values": {"gap_slope_with_pressure_meV_per_GPa": -371, "gap_slope_with_log_volume_eV": 2.79, "least_direct_gap_slope_with_log_volume_eV": 2.79, "hydrostatic_bulk_modulus_GPa": 7.5}, "structure": {"cell": {"a": 5.576, "b": 4.637, "c": 11.342}, "sites": [["Si", "4c", 0.25, 0, 0.151], ["S", "4d", 0.0044, 0.25, 0.25], ["F", "8e", 0.0916, 0.7005, 0.4297]], "relaxed_in": "r²SCAN+rVV10", "starting_structure": "a calculated one from the Alexandria database"}, "ground_state": {"method": "r²SCAN+rVV10", "program": "dft", "energy_above_hull_meV_per_atom": 44, "band_gap_eV": 4.55, "magnetic_order": "none"}, "notes_on_the_results": {"notes": ["With 2% less and more volume (steps of 0.02 in ln V), and the shape and atoms relaxed, the pressure changes by +0.16 and −0.14 GPa, which is a bulk modulus of 7.5 GPa. Each 1% of volume changes a by 0.09%, b by 0.44% and c by 0.47%.", "The r²SCAN+rVV10 gap changes by −57 meV when squeezed and by +55 meV when stretched, so dE/d ln V is 2.79 eV and dE/dP is −370.8 meV per GPa.", "The gap stays direct, so the least direct gap has nearly the same slope.", "Its elastic constants didn't settle whether the structure is mechanically stable, and these results are for it with its symmetry kept."]}, "run_times": {"this_property": ["r²SCAN+rVV10 relaxation in a fixed cell, 8 runs (16 atoms, 144 k-points): from 8 s (2 steps) to 15 s (6 steps) on 16 vCPUs (AMD EPYC), summing to 90 s.", "r²SCAN+rVV10 single point with band energies (16 atoms, 40 k-points, bands at 22 k-points): 13 s on 4 vCPUs (AMD EPYC).", "r²SCAN+rVV10 single point with band energies, 2 runs (16 atoms, 40 k-points, bands at 39 k-points): 7 to 10 s each on 16 vCPUs (AMD EPYC).", "Together these used 29 vCPU-minutes."]}}